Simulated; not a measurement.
{"property": "hyperfine couplings of a paramagnetic defect, as ESR and ENDOR would see them", "host": "silicon", "formula": "Si", "defect": "Fe on a site of Si", "symbol": "Fe_Si", "charge": 1, "spin_S": "3/2", "method": "Every coupling is calculated by DFT, and not measured, in the plane-wave PAW program VASP 6.6.1 (a patched build), with the tensors as in Szász, Hornos, Marsman and Gali (Phys. Rev. B 88, 075202). Each is under its method's name: the screened hybrid HSE06; DD-PBE0, an unscreened hybrid with a share of 1/ε∞ = 0.089 of exact exchange (with ε∞ from HSE06 in our DFT code); the meta-GGA r²SCAN; or the GGA PBEsol. With less exact exchange a trapped carrier tends to spread further. The cell has 216 sites, on r²SCAN's lattice from our DFT code, with the Γ point alone, a cutoff of 400 eV and the PAW files Fe_pv and Si_GW. The starting structure and the spin came from an earlier search over sites, shapes and spins, in r²SCAN and HSE06 in our DFT code. HSE06 relaxed it at that spin, aiming at forces under 0.05 eV/Å. Each method was then made self-consistent at that one structure and spin, from HSE06's orbitals. To show the one k-point's error, which is probably smaller in the hybrids, PBEsol was also run on a 2×2×2 Monkhorst–Pack mesh. The contact term includes VASP's perturbative term for the core's polarisation at Fe, which VASP finds with a GGA's potential in every method. It leaves out the frozen core's polarisation at Si. No zero-field splitting is given, since this method can't give one for spins on heavier atoms or on separate anions. The calculation is scalar-relativistic, with no spin–orbit coupling, and so has no g shift and no orbital term. It has no vibrations either. Nuclear spins, moments and abundances are from EasySpin's table, after Stone (IAEA INDC(NDS)-0658 and 0650).", "lab_check": "For transition-metal guests' own nuclei, the method missed its check against 28 measured couplings: HSE06's median error in a coupling's size was 39%, with 8 within 30%. DD-PBE0's was 39%, r²SCAN's 51% and PBEsol's 48%. Even the 16 d³ and d⁵ ions of V to Fe, which have little orbital moment, were all too small in size in HSE06, by 30 to 57%. The 5 d⁷ and d⁸ ions of Co, Ni and Cu, whose orbital term is left out, were all too large, by 15 to 216%. For nuclei other than transition-metal guests' own, the method passed its check against 73 measured couplings of 45 centres: HSE06's median error in a coupling's size was 7%, with 65 within 30%. DD-PBE0's was 7%, r²SCAN's 10% and PBEsol's 19%. HSE06's median error in 16 measured quadrupole couplings' sizes was 8%, and 58 of 71 centres had the point group of their source's model. Signs weren't checked, and many of the measured values were read from abstracts or from others' tables. Another 8 measured centres have no finished calculation.", "known_error": "In tests in HSE06 on a few centres, the largest coupling of the atom with the most spin changed by up to 7% in a cell twice as large (5 centres, in SiC, AlN, Si₃N₄ and HfO₂), by up to 3% with a higher cutoff and finer grids (9 centres), and by under 1% when relaxed further (10). In the first two of those tests, weaker couplings changed by up to 11% and 6%. All of those were at the Γ point. For five more centres in smaller cells of InGaZnO₄, In₂O₃ and ZnO, three of them at a mean-value point, the higher cutoff and finer grids changed none by over 4%. In narrower gaps the spin reaches further, and the errors are larger: for Se⁺ in Si, in PBEsol, 512 sites on a mesh changed the nearest Si's coupling by about 20%, and a weaker one by over a factor of two. Each PAW file was tested on a few small radicals or free ions, against all-electron X2C in PySCF in the same functional, with the coupling's operator by our own code. Each isotope below has VASP's error in a for the worst test with s-like spin, and for the worst with pure p or d spin, whose a comes from polarisation alone, where there was such a test. Those errors are percentages of the all-electron HSE06 value, and a positive one lies on the side away from zero. With p or d spin, much of r²SCAN's and PBEsol's difference from HSE06 in a is this error in the core's treatment, so b and the atoms' spins compare the functionals more fairly. The field gradients weren't tested in that way. Quadrupole couplings of B, Zn, Ga, Ge and In may be somewhat off. Searching 47 defects again, with three times the random moves, found a state that was over 0.1 eV lower at 5 of their 154 stable charges (3%), all in oxides.", "definitions": "Couplings are for H = S·A·I, with the state's whole spin S, and include the sign of the isotope's magnetic moment. The isotropic part a is the contact term. The axial part b is half of the dipolar principal value of largest size, so an axial tensor has a + 2b along its axis and a − b across it. At g = 2, 28.0 MHz splits a line by 1 mT. Vzz is the electric field gradient's principal value of largest size, and η is |Vxx − Vyy|/|Vzz|. In the methods other than HSE06, b and Vzz are from the principal values whose axes lie nearest to HSE06's. An atom's spin is the net spin, in electrons, of all the space that is nearer to it than to any other atom, so a vacancy's is shared among its neighbours. The parts by angular momentum are those within its PAW sphere, which misses much of a diffuse orbital and can take in some of a neighbour's. Places are in Å from the defect's middle. They and the axes are in the Cartesian frame of the primitive cell below. A small v is a vacancy.", "notes": ["Its relaxation ended with a force of 0.11 eV/Å.", "In r²SCAN, PBEsol and PBEsol on the mesh the spin on its main atom has another shape than in HSE06, so the electronic state there is probably another one.", "In HSE06 the opposed spins add to -0.77, with up to -0.24 on one atom. If that is a further unpaired electron, and not just polarisation, one determinant isn't a pure spin state, and these couplings lack the projection on to one, which can change them by a third or more.", "In HSE06, DD-PBE0, PBEsol and PBEsol on the mesh a level is partly filled, or a filled one lies above an empty one, so there the state isn't a gapped ground state at this spin.", "In PBEsol the largest coupling of the atom with the most spin differs between the one k-point and the mesh by 22% of the larger, so the other methods' values may be rough too.", "Spin lies in the d shell of Fe. Except in high-spin d⁵ and octahedral d³, the missing orbital term can change its couplings by up to a factor of three, or even their sign."], "structure_in_HSE06": {"in_words": "One Fe lies on a 4-fold site of Si, with 4 Si at 2.36 to 2.43 Å.", "atoms_as_element_x_y_z_spin": ["Fe 0.00 0.00 0.00 3.07", "Si -1.32 -1.34 1.44 0.00", "Si -1.25 1.44 -1.44 -0.17", "Si 1.45 -1.27 -1.44 -0.17", "Si 1.43 1.42 1.35 -0.24"]}, "spin_on_all_atoms_by_element": {"HSE06": {"Fe": 3.07, "Si": -0.07}, "r²SCAN": {"Fe": 3.17, "Si": -0.17}, "PBEsol": {"Fe": 2.75, "Si": 0.25}, "PBEsol on the mesh": {"Fe": 2.81, "Si": 0.19}}, "isotopes": {"⁵⁷Fe": {"I": "1/2", "γ/2π_MHz/T": 1.379, "natural_abundance_percent": 2.119, "tests_on_radicals": {"with pure d spin": {"all_electron_a_in_HSE06_MHz": -40.0, "VASP's_error_percent": {"HSE06": -3, "r²SCAN": 23, "PBEsol": 2}}}}, "²⁹Si": {"I": "1/2", "γ/2π_MHz/T": -8.465, "natural_abundance_percent": 4.6832, "tests_on_radicals": {"with s-like spin": {"all_electron_a_in_HSE06_MHz": -416, "VASP's_error_percent": {"HSE06": 1, "r²SCAN": -5, "PBEsol": 2}}, "with pure p spin": {"all_electron_a_in_HSE06_MHz": -145, "VASP's_error_percent": {"HSE06": 3, "r²SCAN": -15, "PBEsol": 8}}, "VASP's_error_in_b_in_HSE06_percent": -1}}}, "about_the_shells": "No symmetry was imposed on the runs. The approximate point group has those of the crystal's operations that keep the nearby atoms within 0.07 Å (0.2 Å in a flexible network, if its bonds match), and the main spins and their couplings within 15%, in HSE06 or on a mesh if one was run. Spins and tensors are averaged over it, since the supercell and its k-point often have less symmetry than the defect. Where they split like nuclei by more than that, the group found is too low. A shell is the nuclei of one element that lie about as far from the defect's middle and whose principal values match within about 5% of the largest, by symmetry or by chance. Its values are their mean, and its place, neighbours and axis are those of one of them. Only the defect's own atoms, those with the most spin and the most strongly coupled are given, and none that lies nearly as close to the defect's image in the next cell. The values are for one frozen structure, whose spin can be gathered on fewer atoms than ESR finds. A real centre that hops or tunnels between like distortions shows their average, and one on another of the host's sites may differ.", "approximate_point_group": "Cs", "shells": [{"nucleus": "⁵⁷Fe", "count": 1, "role": "the defect's own and the one with the most spin in HSE06", "place_Å": "0.00 0.00 0.00", "neighbours": "4 Si at 2.36 to 2.43 Å", "spin_on_each_atom": {"r²SCAN": 3.165, "PBEsol": 2.75, "PBEsol on the mesh": 2.808}, "spin_in_its_sphere_in_HSE06": {"s": 0.031, "p": -0.004, "d": 2.929}, "isotropic_a_MHz": {"HSE06": -3.99, "r²SCAN": 0.82, "PBEsol": -3.58, "PBEsol on the mesh": -3.62}, "core's_part_of_a_in_HSE06_MHz": -33.2, "axial_b_MHz": {"r²SCAN": 1.06, "PBEsol": 1.73, "PBEsol on the mesh": -0.15}, "principal_values_in_HSE06_MHz": [-11.6, -10.6, 10.3], "axis_of_b_in_HSE06": "-0.20 -0.20 0.96"}, {"nucleus": "²⁹Si", "count": 1, "caution": "Some of these results are doubtful; see the notes after them.", "place_Å": "1.43 1.42 1.35", "from_the_nearest_atom_with_the_most_spin_Å": 2.43, "neighbours": "3 Si at 2.35 Å and 1 Fe at 2.43 Å", "spin_on_each_atom": {"r²SCAN": -0.041, "PBEsol": -0.032, "PBEsol on the mesh": 0.003}, "spin_in_its_sphere_in_HSE06": {"s": -0.017, "p": -0.109, "d": 0.001}, "isotropic_a_MHz": {"HSE06": 43.6, "r²SCAN": 9.56, "PBEsol": 12.3, "PBEsol on the mesh": 3.61}, "axial_b_MHz": {"r²SCAN": 1.88, "PBEsol": 1.76, "PBEsol on the mesh": 0.41}, "principal_values_in_HSE06_MHz": [64.1, 33.5, 33.3], "axis_of_b_in_HSE06": "0.58 0.58 0.57", "notes_on_the_results": {"caution": ["Between the one k-point and the mesh, PBEsol differs by over a third in this shell's largest hyperfine coupling, so every method is rough there."]}}, {"nucleus": "²⁹Si", "count": 2, "caution": "Some of these results are doubtful; see the notes after them.", "place_Å": "-1.25 1.44 -1.44", "from_the_nearest_atom_with_the_most_spin_Å": 2.39, "neighbours": "3 Si at 2.32 to 2.37 Å and 1 Fe at 2.39 Å", "spin_on_each_atom": {"r²SCAN": -0.006, "PBEsol": 0.004, "PBEsol on the mesh": 0.007}, "spin_in_its_sphere_in_HSE06": {"s": -0.013, "p": -0.082, "d": 0.002}, "isotropic_a_MHz": {"HSE06": 35.1, "r²SCAN": 6.74, "PBEsol": 8.48, "PBEsol on the mesh": 5.32}, "axial_b_MHz": {"r²SCAN": 1.07, "PBEsol": 0.91, "PBEsol on the mesh": 0.49}, "principal_values_in_HSE06_MHz": [49.6, 28.0, 27.6], "axis_of_b_in_HSE06": "0.65 -0.57 0.51", "notes_on_the_results": {"caution": ["Between the one k-point and the mesh, PBEsol differs by over a third in this shell's largest hyperfine coupling, so every method is rough there."]}}, {"nucleus": "²⁹Si", "count": 1, "place_Å": "-1.32 -1.34 1.44", "from_the_nearest_atom_with_the_most_spin_Å": 2.36, "neighbours": "3 Si at 2.33 to 2.37 Å and 1 Fe at 2.36 Å", "spin_on_each_atom": {"HSE06": 0.002, "r²SCAN": 0.1, "PBEsol": 0.101, "PBEsol on the mesh": 0.043}, "spin_in_its_sphere_in_HSE06": {"s": -0.004, "d": 0.001}, "isotropic_a_MHz": {"HSE06": 9.58, "r²SCAN": -5.0, "PBEsol": -2.11, "PBEsol on the mesh": 2.47}, "axial_b_MHz": {"r²SCAN": -4.93, "PBEsol": -4.48, "PBEsol on the mesh": -1.56}, "principal_values_in_HSE06_MHz": [10.7, 7.81], "axis_of_b_in_HSE06": "-0.18 -0.18 0.97"}, {"nucleus": "²⁹Si", "count": 1, "place_Å": "2.78 2.77 -0.03", "from_the_nearest_atom_with_the_most_spin_Å": 3.92, "neighbours": "4 Si at 2.35 to 2.38 Å", "spin_on_each_atom": {"HSE06": 0.006, "r²SCAN": 0.015, "PBEsol": 0.018}, "spin_in_its_sphere_in_HSE06": {"s": 0.002, "p": 0.005, "d": -0.001}, "isotropic_a_MHz": {"HSE06": -6.12, "r²SCAN": -6.26, "PBEsol": -5.24, "PBEsol on the mesh": -4.93}, "axial_b_MHz": {"r²SCAN": -1.23, "PBEsol": -1.22, "PBEsol on the mesh": -0.81}, "principal_values_in_HSE06_MHz": [-7.46, -5.53, -5.38], "axis_of_b_in_HSE06": "-0.28 -0.28 0.92"}, {"nucleus": "²⁹Si", "count": 2, "place_Å": "0.07 2.81 -2.78", "from_the_nearest_atom_with_the_most_spin_Å": 3.95, "neighbours": "4 Si at 2.32 to 2.36 Å", "spin_on_each_atom": {"r²SCAN": 0.025, "PBEsol": 0.028}, "spin_in_its_sphere_in_HSE06": {"s": 0.001, "p": 0.007}, "isotropic_a_MHz": {"HSE06": -4.08, "r²SCAN": -6.79, "PBEsol": -5.71, "PBEsol on the mesh": -5.72}, "axial_b_MHz": {"r²SCAN": -1.59, "PBEsol": -1.54, "PBEsol on the mesh": -1.01}, "principal_values_in_HSE06_MHz": [-5.37, -3.92, -2.95], "axis_of_b_in_HSE06": "-0.55 -0.46 0.69"}, {"nucleus": "²⁹Si", "count": 2, "place_Å": "4.14 1.41 4.07", "from_the_nearest_atom_with_the_most_spin_Å": 5.98, "neighbours": "4 Si at 2.36 to 2.37 Å", "spin_on_each_atom": {"r²SCAN": -0.006, "PBEsol": -0.004, "PBEsol on the mesh": 0.004}, "spin_in_its_sphere_in_HSE06": {"s": -0.001, "p": -0.008}, "isotropic_a_MHz": {"HSE06": 2.73, "r²SCAN": -0.95, "PBEsol": -0.92, "PBEsol on the mesh": -3.45}, "axial_b_MHz": {"r²SCAN": 0.29, "PBEsol": 0.24, "PBEsol on the mesh": -0.09}, "principal_values_in_HSE06_MHz": [4.59, 1.89, 1.72], "axis_of_b_in_HSE06": "0.67 0.55 0.50"}, {"nucleus": "²⁹Si", "count": 2, "place_Å": "-2.63 2.74 -0.01", "from_the_nearest_atom_with_the_most_spin_Å": 3.8, "neighbours": "4 Si at 2.36 to 2.38 Å", "spin_on_each_atom": {"r²SCAN": 0.001, "PBEsol": 0.007, "PBEsol on the mesh": 0.01}, "spin_in_its_sphere_in_HSE06": {"s": 0.001, "p": -0.004, "d": -0.001}, "isotropic_a_MHz": {"HSE06": -2.78, "r²SCAN": -4.24, "PBEsol": -3.79, "PBEsol on the mesh": -4.88}, "axial_b_MHz": {"r²SCAN": -0.48, "PBEsol": -0.59}, "principal_values_in_HSE06_MHz": [-3.95, -2.98, -1.41], "axis_of_b_in_HSE06": "0.71 -0.67 -0.22"}], "agreement_between_methods": {"about": "Each is against HSE06. The overlap is 1 − Σ|s − s′|/Σ(|s| + |s′|) over all atoms, and is 1 where their spins are the same. The counts and the mean are over the shells above that have a principal value of 5 MHz or more in HSE06, and the mean is of the changes' sizes, in the principal value whose axis lies nearest to that of HSE06's largest.", "r²SCAN": {"overlap_of_the_atoms'_spins": 0.77, "shells_with_the_same_sign_of_a": "4 of 6", "same_strongest_shell": false, "mean_change_in_the_largest_principal_value_percent": 77}, "PBEsol": {"overlap_of_the_atoms'_spins": 0.74, "shells_with_the_same_sign_of_a": "5 of 6", "same_strongest_shell": true, "mean_change_in_the_largest_principal_value_percent": 59}}, "host_crystal": {"space_group": "Fd-3m", "primitive_cell_Å": ["0.0000 2.7221 -2.7221", "-2.7221 -2.7221 0.0000", "0.0000 2.7221 2.7221"], "supercell_matrix": [[-3, -6, -3], [-3, 0, 3], [-3, 0, -3]], "nearest_image_Å": 16.3}, "run_times": ["a rough start in PBEsol or PBEsol+U, an HSE06 relaxation, and the couplings in HSE06 and then in the three other methods, and in PBEsol on a mesh, in VASP (216 atoms): 51,087 s on 32 vCPUs (AMD EPYC)."]}